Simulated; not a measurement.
{"formula": "HfTiNb14", "space_group": "Cmmm", "property": "relaxed structure and formation energy", "method": {"name": "r²SCAN", "program": "dft", "known_error": "On alloys and other crystals with few anions or none in our tests, it missed measured formation enthalpies by 0.05 eV per atom and volumes by 1.5% on average. Its competing phases and elements may have used any of our builds. Put on one zero, their energies agreed within 0.13 meV per atom in nine of ten, but about one magnetic run in fifty ended in another state."}, "notes": ["A learned potential took the relaxation's first steps, and DFT finished it. No distortion of lower symmetry was looked for, except any that an order of spins or orbitals brings, so the crystal may be unstable against one.", "The values with spin–orbit coupling rest on a further run, with no atom moved. All the others leave it out.", "The hull is built from a list of measured and predicted phases of these elements, in the same method. Most of those were relaxed by a learned potential and then loosely by DFT, which in a few left the potential's cell as it was.", "In our tests the cohesive energies of 22 transition metals missed by 0.4 eV per atom on average, and a compound carries its elements' errors in proportion.", "The states at the Fermi level are averaged over about 0.1 eV.", "A label such as Nb1 counts that element's sites, in the structure's order.", "The formation energy is relative to hcp Hf, ω-Ti (lower in r²SCAN than its usual form) and bcc Nb.", "Our list of phases has no other structure of this formula, so none was compared."], "values": {"formation_energy_eV_per_atom": 0.028, "energy_above_hull_meV_per_atom": 29, "cohesive_energy_eV_per_atom": 6.29, "band_gap_eV": 0.0, "states_at_fermi_level_per_eV_per_atom": 1.46, "unenhanced_sommerfeld_coefficient_mJ_per_K2_per_mol_of_atoms": 3.43, "density_g_per_cm3": 8.71, "volume_Å3_per_atom": 18.19, "magnetic_order": "none", "formation_energy_with_spin_orbit_eV_per_atom": 0.027, "band_gap_with_spin_orbit_eV": 0.0, "states_at_fermi_level_with_spin_orbit_per_eV_per_atom": 1.46, "dimensions_of_bonding": 3, "is_polar": false, "nearest_neighbours_Å": {"Nb–Nb": 2.76, "Hf–Nb": 2.89, "Ti–Nb": 2.89}, "neighbours": {"Hf": "12 Nb (4 at 2.89, 4 at 2.93 and 4 at 3.29 Å) and 2 Ti at 3.32 Å", "Ti": "12 Nb (4 at 2.89, 4 at 2.91 and 4 at 3.29 Å) and 2 Hf at 3.32 Å", "Nb1, Nb2 and Nb4": "14 Nb (8 at 2.76 to 2.89 and 6 at 3.25 to 3.34 Å)", "Nb3": "10 Nb (4 at 2.82, 2 at 3.32 and 4 at 3.38 Å), 2 Hf at 2.89 Å and 2 Ti at 2.89 Å", "Nb5": "12 Nb (8 at 2.82 to 2.91 and 4 at 3.32 to 3.34 Å), 1 Ti at 3.29 Å and 1 Hf at 3.29 Å", "Nb6": "12 Nb at 2.76 to 3.38 Å, 1 Ti at 2.91 Å and 1 Hf at 2.93 Å"}, "lowest_mixture_of_other_formulas": [{"formula": "Nb", "share_of_atoms": 0.875}, {"formula": "HfTi2", "space_group": "P6/mmm", "share_of_atoms": 0.094, "formation_energy_eV_per_atom": -0.017, "structure_is_from": "OQMD"}, {"formula": "Hf", "share_of_atoms": 0.031}], "energy_above_that_mixture_meV_per_atom": 29}, "structure": {"cell": {"a": 6.634, "b": 9.484, "c": 9.253}, "sites": [["Hf", "2a", 0, 0, 0], ["Ti", "2b", 0.5, 0, 0], ["Nb", "2c", 0.5, 0, 0.5], ["Nb", "2d", 0, 0, 0.5], ["Nb", "4e", 0.25, 0.25, 0], ["Nb", "4f", 0.25, 0.25, 0.5], ["Nb", "8n", 0, 0.2502, 0.246], ["Nb", "8o", 0.2532, 0, 0.2597]], "relaxed_in": "r²SCAN", "before_relaxation": {"source": "a calculated one from the Alexandria database", "space_group": "Cmmm", "cell": {"a": 6.619, "b": 9.518, "c": 9.331}, "sites": [["Hf", "2a", 0, 0, 0], ["Ti", "2b", 0.5, 0, 0], ["Nb", "2c", 0.5, 0, 0.5], ["Nb", "2d", 0, 0, 0.5], ["Nb", "4e", 0.25, 0.25, 0], ["Nb", "4f", 0.25, 0.25, 0.5], ["Nb", "8n", 0, 0.2501, 0.2459], ["Nb", "8o", 0.2533, 0, 0.2582]]}}, "notes_on_the_results": {"notes": ["No lower state came from starting with parallel or opposed spins. The first, coarse run had moments, which died in the relaxation."]}, "run_times": {"relaxation_and_ground_state": ["The learned potential PET-MAD, first guess at the structure, which DFT may not use (16 atoms): 20 s on 4 vCPUs (AMD EPYC).", "r²SCAN single point, 3 runs (16 atoms): from 26 s (108 k-points, light settings) to 39 s (144 k-points, light settings) on 4 vCPUs (Intel Xeon), summing to 98 s.", "r²SCAN single point, 17 runs: from 10 s to 72 s (both of those: 16 atoms, 108 k-points, spin-polarised, light settings) on 16 vCPUs, summing to 7.5 min.", "r²SCAN relaxation, 3 runs (16 atoms): from 26 s (144 k-points, spin-polarised, 6 steps) to 59 s (768 k-points, 5 steps) on 16 vCPUs, summing to 2.4 min.", "r²SCAN single point with band energies (16 atoms, 144 k-points, bands at 140 k-points): 25 s on 16 vCPUs (Intel Xeon).", "r²SCAN single point with density of states (16 atoms, 90 k-points, 720-point k-mesh for the density of states): 25 s on 16 vCPUs (Intel Xeon).", "r²SCAN+SOC single point with density of states (16 atoms, 90 k-points, 720-point k-mesh for the density of states): 42 s on 16 vCPUs (AMD EPYC).", "Together these used 3.2 vCPU-hours."]}}